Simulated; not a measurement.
{"reaction": "[SrCl2]2 → 2 SrCl2", "what": "Splitting the dimer of strontium dichloride, in the gas", "about": "Each species is calculated as one uncharged molecule in vacuum, in its lowest form found, whatever its form in a real solid, liquid or vapour. Molecules are chosen to fill series, and some have never been made.", "series": ["Splitting the dimer of MCl2, in the gas", "Splitting the dimer of SrZ2, in the gas"], "method": {"program": "The DFT code, in Gaussian basis sets, with all electrons and scalar relativity (X2C).", "structures": "Shapes, conformers and spins were searched with the learned potential OrbMol-v2. The lowest few of each spin were then relaxed in PBE0-D3(BJ), which also gave the harmonic vibrations. That used x2c-TZVPPall on C and H, and the energies' basis on other atoms.", "energies": "Single points on those structures, each with a search for lower electronic states, in x2c-TZVPPall (quadruple zeta from K on) with added diffuse functions, and with no counterpoise correction. Open shells are unrestricted, and so is a singlet where that lowers it. Each species has the spin that is lowest in ωB97M-V, which is the main method. ωB97M(2) is a double hybrid.", "CCSD(T)": "On restricted Hartree–Fock orbitals, in x2c-TZVPPall, plus MP2's change on going to x2c-QZVPPall with added diffuse functions. Hf to Hg instead have cc-pwCVTZ-PP and cc-pwCVQZ-PP, with core potentials. The valence is correlated, with any shells just under it, and the rest is frozen. It isn't extrapolated to a complete basis.", "thermal_terms": "An ideal gas at 1 bar, of rigid rotors with PBE0-D3(BJ)'s unscaled harmonic vibrations. The entropy of modes under about 100 cm⁻¹ is damped by Grimme's formula. Only one conformer counts, so entropies and free energies of floppy molecules are rough. All the methods share these terms, and the spin–orbit shift.", "charges_and_bond_orders": "Intrinsic charges and spin populations come from the DFT code's own form of intrinsic atomic orbitals, and bond orders are Wiberg–Mayer indices in similar orbitals.", "spin_orbit_coupling": "Its shift is that of self-consistent two-component PBE0, in a triple-zeta basis with spin–orbit core potentials on heavy atoms. A light degenerate radical has its first-order lowering instead, and a free F, Cl or Br atom has its hydride's shift plus that lowering (an atom's from the DFT code's built-in PBE atom)."}, "check_against_measurements": "This reaction counts as unchecked, as the check had too few cases like it. On 20 measured enthalpies of splitting dimers (halides of Li, Na, K, Al, Ga, In, Sn and Fe, and Al2Me6), ωB97M-V is off by a mean of 5 kJ/mol (3.1%), and passes the marks that were set beforehand.", "check_of_the_search": "Of 139 random reactions that were searched again, with 2.5 times the effort and other random starts, 0 of 263 species and 2 of 32 saddles came out over 4 kJ/mol lower. The largest fall in a barrier was 41 kJ/mol (13%). The reaction enthalpies moved by a mean of 0.1 kJ/mol (0.04%). That leaves out 1 whose repeat hadn't ended.", "products_less_reactants": {"enthalpy_at_298_K_kJ_per_mol": {"ωB97M-V": 236.5, "PBE0-D3(BJ)": 231.5, "r²SCAN-D4": 233.7, "ωB97M(2)": 240.7, "CCSD(T)": 249.7}, "agreement": "The 5 values agree on its sign. They span 18 kJ/mol, or 8% of ωB97M-V's.", "its_parts_kJ_per_mol": {"ωB97M-V electronic energy": 241.7, "spin–orbit shift": 0.0, "PBE0-D3(BJ) zero-point energy": -3.9, "heating to 298 K": -1.2}, "PBE0-D3(BJ)_entropy_at_298_K_J_per_mol_K": 175, "ωB97M-V_Gibbs_energy_at_1_bar_kJ_per_mol": {"298 K": 184, "500 K": 148, "700 K": 112}, "D3(BJ)_dispersion's_part_of_PBE0's_value_kJ_per_mol": 14.7}, "ceilings_on_the_rate": {"method": "A rough ceiling, as no path was searched: the equilibrium constant, times the rate at which the two products would rejoin if every collision of hard spheres 5 Å across did so, and at most kT/h. A barrier to rejoining, a change of spin or the need to line up makes the real rate lower, perhaps by powers of ten. It's the forward rate alone, in the high-pressure limit, so a small molecule at a reactor's pressure can be far slower, and a surface far faster. The rates aren't checked against measurements, and an error of 10 kJ/mol changes one 8-fold at 300 °C. The methods share their entropies, whose error can be tenfold too, and isn't in the spread.", "200 °C": {"log10_of_the_rate_per_s": {"ωB97M-V": -7.5, "PBE0-D3(BJ)": -7.0, "r²SCAN-D4": -7.2, "ωB97M(2)": -8.0, "CCSD(T)": -9.0}, "spread_across_methods_in_powers_of_ten": 2.0, "in_ωB97M-V": {"set_by": "the products' parting", "ΔH_kJ_per_mol": 234, "log10_of_the_prefactor_of_exp(−ΔH/RT)_per_s": 18.3}}, "300 °C": {"log10_of_the_rate_per_s": {"ωB97M-V": -3.0, "PBE0-D3(BJ)": -2.5, "r²SCAN-D4": -2.7, "ωB97M(2)": -3.4, "CCSD(T)": -4.2}, "spread_across_methods_in_powers_of_ten": 1.7, "in_ωB97M-V": {"set_by": "the products' parting", "ΔH_kJ_per_mol": 232, "log10_of_the_prefactor_of_exp(−ΔH/RT)_per_s": 18.2}}, "400 °C": {"log10_of_the_rate_per_s": {"ωB97M-V": 0.2, "PBE0-D3(BJ)": 0.6, "r²SCAN-D4": 0.4, "ωB97M(2)": -0.1, "CCSD(T)": -0.8}, "spread_across_methods_in_powers_of_ten": 1.4, "in_ωB97M-V": {"set_by": "the products' parting", "ΔH_kJ_per_mol": 230, "log10_of_the_prefactor_of_exp(−ΔH/RT)_per_s": 18.1}}}, "species": [{"species": "[SrCl2]2", "name": "strontium dichloride dimer", "formula": "Cl4Sr2", "spin": "singlet", "starts_relaxed": {"by the learned potential": 56, "by DFT, until clearly higher": 4}, "in_PBE0-D3(BJ)": {"bonds_to_the_centre": [{"ligand": "Cl", "count": 1, "distances_Å": {"Sr–Cl": 2.607}, "bond_order": 0.32, "relaxed_force_constant_N_per_m": 123, "ligand's_intrinsic_charge_e": -0.92}, {"ligand": "Cl", "count": 3, "binds": "bridging", "distances_Å": {"Sr–Cl": [2.684, 2.913]}, "sum_of_those_bonds'_orders": 0.4, "ligand's_intrinsic_charge_e": -0.88}], "angles_degrees": {"Cl–Sr–Cl": [79, 133]}, "distance_between_the_centres_Å": 3.583, "bond_order_between_the_centres": 0.0, "centre's_charge_e": {"intrinsic": 1.77, "Bader": 1.63}, "dipole_moment_D": 12.46, "highest_filled_level_eV": -7.27, "orbital_gap_eV": 5.12, "zero_point_energy_kJ_per_mol": 11.3, "entropy_at_298_K_J_per_mol_K": 438, "strongest_harmonic_infrared_bands_[cm⁻¹,km/mol]": [[137, 11], [178, 57], [247, 135], [269, 51], [295, 94]], "atoms_Å": "Sr 0.000 0.000 0.000; Cl 0.027 -0.095 2.606; Cl -2.050 -0.623 -1.974; Sr -0.036 0.131 -3.580; Cl 1.596 -1.337 -2.037; Cl 0.393 2.176 -1.897"}}, {"species": "SrCl2", "name": "strontium dichloride", "formula": "Cl2Sr", "spin": "singlet", "starts_relaxed": {"by the learned potential": 8, "by DFT, until clearly higher": 3}, "in_PBE0-D3(BJ)": {"bonds_to_the_centre": [{"ligand": "Cl", "count": 2, "distances_Å": {"Sr–Cl": 2.598}, "bond_order": 0.32, "relaxed_force_constant_N_per_m": 124, "ligand's_intrinsic_charge_e": -0.92}], "angles_degrees": {"Cl–Sr–Cl": [149]}, "centre's_charge_e": {"intrinsic": 1.85, "Bader": 1.65}, "dipole_moment_D": 4.29, "highest_filled_level_eV": -7.93, "orbital_gap_eV": 5.83, "zero_point_energy_kJ_per_mol": 3.7, "entropy_at_298_K_J_per_mol_K": 307, "strongest_harmonic_infrared_bands_[cm⁻¹,km/mol]": [[274, 9], [317, 155]], "atoms_Å": "Sr 0.000 0.000 0.000; Cl -2.420 -0.085 0.942; Cl 1.869 -1.067 -1.457"}}], "notes_on_the_results": {"remarks": ["The dimer is bridged by 3 Cl."]}, "run_times": ["search over shapes, conformers and spins, with the learned potential OrbMol-v2, 2 runs (3 to 6 atoms): 13 to 34 s each on 4 vCPUs (AMD EPYC).", "PBE0-D3(BJ) relaxations and vibrations, in the DFT code, 2 runs (3 to 6 atoms): 84 to 714 s each on 4 vCPUs (AMD EPYC).", "single points in four functionals, with PBE0's charges and bond orders, in the DFT code, 2 runs (3 to 6 atoms): 38 to 143 s each on 4 vCPUs (AMD EPYC).", "PBE0 single points without and with spin–orbit coupling, in the DFT code, 2 runs (3 to 6 atoms): 8 to 19 s each on 4 vCPUs (AMD EPYC).", "CCSD(T) in a triple-zeta basis, and MP2 in a quadruple-zeta one, in the DFT code (6 atoms): 170 s on 16 vCPUs (AMD EPYC).", "CCSD(T) in a triple-zeta basis, and MP2 in a quadruple-zeta one, in the DFT code (3 atoms): 17 s on 8 vCPUs (AMD EPYC)."]}